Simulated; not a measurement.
{"formula": "Bi6NbO12", "space_group": "R-3", "property": "lattice thermal conductivity", "of": {"temperature_K": 300}, "method": {"name": "harmonic phonons by finite displacements in r²SCAN", "program": "Our DFT code for the forces and phonopy 4.13 for the interpolation, with our own scripts for the force constants and sums", "known_error": "In our tests of r²SCAN, 11 of 136 crystals with a measured structure had an imaginary mode, and in 7 crystals whose lowest mode was at 20i to 73i cm⁻¹, VASP's lay within 9 cm⁻¹ of it."}, "notes": ["The electrons are smeared by 0.15 eV, which weakens any anomaly that comes from the Fermi surface.", "In a metal an imaginary mode can depend on the functional: in our test on a compound without moments, one of about 70i cm⁻¹ in r²SCAN was a real 75 in PBEsol.", "The k-points can move a metal's low modes far: in our tests a denser mesh raised one by half in one metal, and made a large imaginary one real in another.", "Wavevectors q are in the reciprocal axes of the conventional cell.", "The vibrations are calculated without spin–orbit coupling, which can shift them with such heavy atoms."], "structure": {"cell": {"a": 10.321, "c": 9.462}, "sites": [["Bi", "18f", 0.0465, 0.2418, 0.6627], ["Nb", "3a", 0, 0, 0], ["O", "18f", 0.0412, 0.1772, 0.8824], ["O", "18f", 0.039, 0.2021, 0.3845]], "relaxed_in": "r²SCAN", "starting_structure": "a calculated one from the Alexandria database"}, "values": {"conductivity_W_per_m_K": null}, "ground_state": {"method": "r²SCAN", "program": "our DFT code", "energy_above_hull_meV_per_atom": 47, "magnetic_order": "none"}, "notes_on_the_results": {"notes": ["No conductivity was calculated, since the Boltzmann equation needs every phonon to be real.", "There are imaginary modes at 1 of the 4 wavevectors that were calculated. The lowest calculated mode is 27i cm⁻¹ at q = (1/2, 0, 1/2). It has 55% of its kinetic energy on O and 44% on Bi, and moves the atoms mostly perpendicular to c. O moves furthest. So the crystal, as calculated, would distort at 0 K, unless zero-point motion prevents it. Heat can make such a structure stable, which harmonic phonons can't show.", "The remaining notes are on the crystal's structure and ground state.", "The ground state's Fermi level lies about 0.2 eV below a gap of about 3.1 eV, with 1 hole between them for every 19 atoms."]}, "run_times": {"this_property": ["Our DFT code, r²SCAN single point, 153 runs: from 9 s (19 atoms, 160 k-points) to 5.8 min (38 atoms, 216 k-points) on 16 vCPUs, summing to 4.1 h.", "phonopy, phonon spectrum and thermal properties from given force constants (19 atoms): 2 s on 4 vCPUs (Intel Xeon).", "phonopy, phonon density of states from given force constants (19 atoms): 2 s on 4 vCPUs (Intel Xeon).", "Together these used 66 vCPU-hours."]}}